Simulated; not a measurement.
{"formula": "CaMgF4", "space_group": "Cmc2_1", "property": "orbital make-up of the electronic states", "method": {"name": "r²SCAN, with Löwdin's projections of the states", "program": "our DFT code", "known_error": "In our tests on 61 crystals, our DFT code and VASP agreed within 0.05 eV on a centre and 1 point on a share nine times in ten, but another choice of orbitals often changes a share by 10 to 60% of itself, and typically moves a centre by 0.1 eV, or by 0.3 for an early metal's d and 0.7 for a metal's p."}, "notes": ["Our DFT code projects the states on free atoms' orbitals, made orthogonal by Löwdin's method, and our own script averages over energy, so counts and shares are approximate.", "A shell's centre is the mean energy of the middle 80% of its filled states, over all its element's atoms, and its marks are the means around their 10% and 90% points. Its count includes its share of the bonds, so a formally empty shell has one too.", "What a shell has below the lowest energy that is counted, as in the 2s bands of N, O and F, is left out, so its count can be short.", "Energies are from the valence-band top, and states are counted down to −12 eV. A shell may have gaps between its marks, so its centre is a mean and needn't be a level. Weight in a distant band can pull a mark far out, and the centre too.", "The shares of the highest filled and the lowest empty state are means over any states that are degenerate with them. Those within 0.3 eV can differ, since a flatter band nearby can outweigh that state.", "The empty d shell of Ca is projected on for the shares, and not for the counts.", "The d shell of Ca is wide enough to take in part of the neighbours' states, so its weight in the filled states can be too high.", "The remaining notes are on the crystal's structure and ground state.", "The gap of a halide in r²SCAN is typically 25 to 35% too narrow, by our tests."], "caution": "Some of these results are doubtful; see the notes after them.", "structure": {"cell": {"a": 3.823, "b": 14.432, "c": 5.364}, "sites": [["Ca", "4a", 0, 0.1698, 0], ["Mg", "4a", 0, 0.4156, 0.0614], ["F", "4a", 0, 0.0952, 0.594], ["F", "4a", 0, 0.2946, 0.2629], ["F", "4a", 0, 0.3354, 0.7653], ["F", "4a", 0, 0.4637, 0.4089]], "relaxed_in": "r²SCAN", "starting_structure": "a calculated one from the Alexandria database"}, "values": {"filled_shells": {"F 2p": {"electrons_per_atom": 5.8, "centre_eV": -1.27, "lower_mark_eV": -2.6, "upper_mark_eV": -0.2}}, "shares_within_0.3_eV_of_the_valence_band_top_percent": {"F 2p": 99, "Ca 3d": 1, "the rest": 1}, "shares_within_0.3_eV_of_the_conduction_band_bottom_percent": {"Ca 3d": 16, "F 2p": 2, "the rest": 81}, "shares_of_the_highest_filled_state_percent": {"F 2p": 99, "Ca 3d": 1}, "shares_of_the_lowest_empty_state_percent": {"Ca 3d": 14, "F 2p": 1, "the rest": 85}}, "ground_state": {"method": "r²SCAN", "program": "our DFT code", "energy_above_hull_meV_per_atom": 63, "magnetic_order": "none"}, "notes_on_the_results": {"notes": ["The rest of the states lies in shells that aren't named, such as most elements' outer s, or in no orbital, as between the atoms. At the conduction-band bottom it is so large that the named shells are a poor description. Most metals' empty p shells aren't projected on, so their neighbours' counts and shares take in part of that weight.", "The remaining notes are on the crystal's structure and ground state.", "The crystal's relaxation began in space group Cm with 12 atoms in the primitive cell, and ended within 0.03 Å of the higher symmetry of space group Cmc2_1.", "Another structure of this formula, one from Alexandria in space group C2/c, lies 26 meV per atom below the crystal."]}, "run_times": {"this_property": ["Our DFT code, r²SCAN single point with density of states, 2 runs (12 atoms, 245 k-points, 2,475-point k-mesh for the density of states): 53 to 59 s each on 16 vCPUs.", "Of these, the runs added for the analysis of the shells (methods run: r²SCAN) used 14 vCPU-minutes.", "Of these, the runs added for the analysis of the band edges (methods run: r²SCAN) used 16 vCPU-minutes.", "A calculation may also rest on runs that weren't added for it."]}}